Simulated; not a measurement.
{"formula": "HgIn2Te2", "space_group": "P2_1/m", "property": "relaxed structure and formation energy", "method": {"name": "r²SCAN+rVV10", "program": "dft", "known_error": "On compounds with a large volume per atom in our tests, it missed measured formation enthalpies by 0.06 eV per atom and volumes by 1.7% on average. Its competing phases and elements may have used one too. Put on one zero, their energies agreed within 0.13 meV per atom in nine of ten, but about one magnetic run in fifty ended in another state."}, "notes": ["A learned potential took the relaxation's first steps, and DFT finished it. No distortion of lower symmetry was looked for, except any that an order of spins or orbitals brings, so the crystal may be unstable against one.", "The values with spin–orbit coupling rest on a further run, with no atom moved. All the others leave it out.", "The hull is built from a list of measured and predicted phases of these elements, in the same method. Most of those were relaxed by a learned potential and then loosely by DFT, which in a few left the potential's cell as it was.", "The states at the Fermi level are averaged over about 0.1 eV.", "A label such as In1 counts that element's sites, in the structure's order.", "The formation energy is relative to solid Hg, fcc In and trigonal Te.", "Our list of phases has no other structure of this formula, so none was compared."], "caution": "Some of these results are doubtful; see the notes after them.", "structure": {"cell": {"a": 6.159, "b": 4.251, "c": 11.544, "beta": 94.18}, "sites": [["Hg", "2e", 0.2003, 0.25, 0.0392], ["In", "2e", 0.738, 0.25, 0.3929], ["In", "2e", 0.7892, 0.25, 0.7873], ["Te", "2e", 0.2378, 0.25, 0.4047], ["Te", "2e", 0.2904, 0.25, 0.788]], "relaxed_in": "r²SCAN+rVV10", "before_relaxation": {"source": "a calculated one from the Alexandria database", "space_group": "P2_1/m", "cell": {"a": 6.218, "b": 4.34, "c": 11.9, "beta": 94.19}, "sites": [["Hg", "2e", 0.2018, 0.25, 0.0438], ["In", "2e", 0.7367, 0.25, 0.3864], ["In", "2e", 0.7856, 0.25, 0.7764], ["Te", "2e", 0.2383, 0.25, 0.4062], ["Te", "2e", 0.2868, 0.25, 0.791]]}}, "values": {"formation_energy_eV_per_atom": -0.265, "energy_above_hull_meV_per_atom": 86, "cohesive_energy_eV_per_atom": 2.47, "band_gap_eV": 0.0, "states_at_fermi_level_per_eV_per_atom": 0.35, "unenhanced_sommerfeld_coefficient_mJ_per_K2_per_mol_of_atoms": 0.82, "density_g_per_cm3": 7.55, "volume_Å3_per_atom": 30.15, "magnetic_order": "none", "formation_energy_with_spin_orbit_eV_per_atom": -0.26, "band_gap_with_spin_orbit_eV": 0.0, "states_at_fermi_level_with_spin_orbit_per_eV_per_atom": 0.35, "dimensions_of_bonding": 3, "is_polar": false, "nearest_neighbours_Å": {"Hg–In": 2.92, "In–Te": 2.98}, "neighbours": {"Hg": "2 In at 2.92 Å, 1 Te at 2.99 Å and 2 Hg at 3.33 Å", "In1": "6 Te at 2.98 to 3.15 Å [InTe₆ octahedron, angles 85 to 92°]", "In2": "2 Hg at 2.92 Å and 4 Te (3 at 3.07 and 1 at 3.09 Å) [InTe₄, with angles of 88, 90 and 180°]", "Te1": "6 In (3 at 3.07, 1 at 3.09 and 2 at 3.15 Å)", "Te2": "4 In (2 at 2.98, 1 at 3.07 and 1 at 3.09 Å) and 1 Hg at 2.99 Å"}, "lowest_mixture_of_other_formulas": [{"formula": "InTe", "space_group": "R3m", "share_of_atoms": 0.8, "formation_energy_eV_per_atom": -0.439, "structure_is_by_analogy": true}, {"formula": "Hg", "share_of_atoms": 0.2}], "energy_above_that_mixture_meV_per_atom": 86}, "notes_on_the_results": {"notes": ["In a separate calculation of its elastic constants at 0 K, a strain lowered the structure's energy, so it came out mechanically unstable. These values are for it undistorted.", "No lower state came from starting with parallel spins."]}, "run_times": {"relaxation_and_ground_state": ["The learned potential PET-MAD, first guess at the structure, which DFT may not use (10 atoms): 16 s on 4 vCPUs (AMD EPYC).", "r²SCAN+rVV10 single point, 5 runs (10 atoms): from 16 s (36 k-points, spin-polarised) to 72 s (288 k-points) on 4 vCPUs, summing to 2.5 min.", "r²SCAN+rVV10 relaxation (10 atoms, 140 k-points, 7 steps): 3.9 min on 4 vCPUs (AMD EPYC 7R43).", "r²SCAN+rVV10 relaxation (10 atoms, 288 k-points, 5 steps): 20 s on 16 vCPUs (AMD EPYC).", "r²SCAN+rVV10 single point with band energies (10 atoms, 168 k-points, bands at 226 k-points): 16 s on 16 vCPUs (AMD EPYC).", "r²SCAN+rVV10 single point with density of states (10 atoms, 72 k-points, 576-point k-mesh for the density of states): 10 s on 16 vCPUs (AMD EPYC).", "r²SCAN+rVV10+SOC single point with density of states (10 atoms, 72 k-points, 576-point k-mesh for the density of states): 45 s on 16 vCPUs (AMD EPYC).", "Together these used 51 vCPU-minutes."]}}